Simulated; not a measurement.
{"title": "Diffusion of Hf through Al₃Sc, by Al vacancies", "series": ["Guests in Al₃Sc, on the Al site", "Hf in intermetallic compounds, on a host atom's site"], "method": "Plane-wave PAW DFT in our DFT code, in a neutral periodic cell of the ideal crystal, of fixed size, at 0 K, with no zero-point energy or spin–orbit coupling. The learned potential PET-OMat-S 1.0 proposed starting structures, and gives none of the values. r²SCAN relaxed them with quicker settings: a 2×2×2 k-mesh, a smearing of 0.2 eV, coarser grids, larger cores for a host's late metals, and plane waves that fade out around 390 eV. r²SCAN's energies are single points at those structures, on a 6×6×6 mesh (interpolated from a coarser one) with that cutoff at 390 eV and a search for lower electronic and magnetic states, and are extrapolated from a smearing of 0.1 eV to none. PBEsol, RPBE and optB86b-vdW gave single points on the coarse mesh, with spin only where r²SCAN has moments and with those structures stretched to each one's own lattice, and take r²SCAN's correction for the mesh. As a second code, VASP repeated r²SCAN's single points on the coarse mesh, at 600 eV and with its own PAW datasets, and takes the same correction. It's left out where its run seems to have lost the guest's moment, or didn't converge.", "search": "The potential found 11 forms and tried 53 paths between them. r²SCAN then made 11 relaxations, screened the saddles that could matter by single points, and made 5 climbing-image elastic bands, from bent starts. No saddle's vibrations were calculated. The search allows one vacancy, within 5.3 Å of the guest, and at most one host atom on a wrong site, so it leaves out clusters of vacancies. This is diffusion through the perfect lattice, while in a real film grain boundaries are often much faster.", "definitions": "The migration barrier is the highest saddle of the lowest path found on which the guest can travel without end, over the defect's lowest form. The pair has to travel as a whole, so the vacancy must also get round the guest, or leave it and come back. A binding energy is positive where the two attract. The activation energies are the highest saddle over the lone guest on its site, with and without the cost of making the vacancy, and hold at low temperature while few guests are paired. But where a vacancy costs less than the binding energy, most guests on these sites are paired in equilibrium, so the one with equilibrium vacancies counts from the pair, and equals the migration barrier. Clusters aren't allowed for. A guest that prefers another sort of site has to pay that difference too. A removed host atom goes to a reservoir at either of two limits. Each is where the host meets that pure element (face-centred cubic Al; hexagonal close-packed Sc) or, if that comes first, where the other element's vacancies cost nothing. Each method has its own limits, which are named as in r²SCAN. These are outer bounds, which ignore antisites, the host's other compounds and any that the guest would form. A relaxation volume is by how much the defect would swell a free crystal, and directions are on the conventional cell's three axes.", "known_errors": "Against measurements, the main method's activation energies with equilibrium vacancies, taken at a pure element's chemical potential or midway between the two and not at these records' narrower limits, were 51% off on average (2.25 eV, and at worst 101% too high, for Mo in MoSi₂) for 10 cases in TiC, ZrC, NbC, NiAl, MoSi₂, TiSi₂, CoSi₂ and TiN, and 9 were too high. That misses our mark for the values. The other functionals erred alike. The cell's size and the search's limits explain a part. The rest, which wasn't tested, is probably that real samples are off stoichiometry, and diffuse by clusters of defects or along boundaries. So diffusion in a real film may be many decades faster. The barrier wasn't checked apart from the other terms. In tests, a final mesh 1.6 times as dense moved 9 barriers by 0.01 eV on average (0.4% of their size, and 0.03 eV at most), and 21 vacancies' formation energies by 0.03 eV on average (1.4% of their size, and 0.13 eV at most). Cells of twice the size moved 14 barriers by 0.09 eV on average (3.0% of their size, and 0.39 eV at most), and 12 vacancies' formation energies by 0.07 eV on average (2.3% of their size, and 0.29 eV at most). VASP in our DFT code's place moved 7 barriers by 0.01 eV on average (0.3% of their size, and 0.02 eV at most), and 4 vacancies' formation energies by 0.01 eV on average (0.3% of their size, and 0.02 eV at most). The search can miss a lower path or form. Of 53 routes that a test searched again, twice as hard and with other potentials, 4 ended with a saddle or a resting form over 0.1 eV lower, and 2 with one that much higher, by up to 23% of the barrier. Binding energies are less sure in proportion. The denser mesh moved 7 of them by 0.03 eV on average (9% of their size, and 0.06 eV at most), and the larger cells moved 10 by 0.04 eV (10%, and 0.14 eV at most).", "doubts": ["Some of these results are doubtful; see the notes after them."], "host": {"name": "Al₃Sc", "structure": "Cu₃Au type", "space_group": "Pm-3m (221)", "r²SCAN lattice constants, Å": [4.087, 4.087, 4.087], "r²SCAN bulk modulus, GPa": 94, "supercell": "108 sites, at least 12.26 Å from their images", "formation energy, eV per atom": {"r²SCAN": -0.49, "PBEsol": -0.47, "RPBE": -0.44, "optB86b-vdW": -0.48, "r²SCAN in VASP": -0.49}, "r²SCAN mean Bader charges, e": {"Al": -0.42, "Sc": 1.25}, "r²SCAN chemical potentials, in eV from the pure elements'": {"Al-rich": {"Al": 0.0, "Sc": -1.97}, "Sc-rich": {"Al": -0.66, "Sc": 0.0}}}, "values": {"migration barrier, eV": {"r²SCAN": 1.45, "PBEsol": 1.31, "RPBE": 1.26, "optB86b-vdW": 1.26, "r²SCAN in VASP": 1.45}, "vacancy's formation energy, eV": {"against pure Al": {"r²SCAN": 1.51, "PBEsol": 1.57, "RPBE": 1.35, "optB86b-vdW": 1.45, "r²SCAN in VASP": 1.52}, "Al-rich": {"r²SCAN": 1.51, "PBEsol": 1.57, "RPBE": 1.35, "optB86b-vdW": 1.45, "r²SCAN in VASP": 1.52}, "Sc-rich": {"r²SCAN": 0.86, "PBEsol": 0.94, "RPBE": 0.76, "optB86b-vdW": 0.81, "r²SCAN in VASP": 0.87}}, "activation energy with equilibrium vacancies, eV": {"Al-rich": {"r²SCAN": 2.62, "PBEsol": 2.59, "RPBE": 2.3, "optB86b-vdW": 2.42, "r²SCAN in VASP": 2.62}, "Sc-rich": {"RPBE": 1.72, "optB86b-vdW": 1.78, "r²SCAN in VASP": 1.97}}, "r²SCAN binding energy of a pair 5.01 Å apart, partly with the quicker settings, eV": 0.02, "the path's highest hop that moves the guest": {"in which": "the guest moves 2.27 Å", "its top over the lowest pair, eV": {"r²SCAN": 0.87, "PBEsol": 0.79, "RPBE": 0.84, "optB86b-vdW": 0.82, "r²SCAN in VASP": 0.87}}, "directions": "That barrier is for travel in all three dimensions."}, "rates": {"about": "Each is log₁₀ of a rate in s⁻¹, as ν exp(−E/kT) with that functional's energy. ν is 4.9 THz, the frequency in a sine-shaped well of the limiting hop's r²SCAN height, length and mass. That leaves out the entropy and the number of equivalent hops, which can add two or more decades, and an error of 0.1 eV is 0.75 decades at 400 °C.", "one pair's passages over the highest saddle": {"100 °C": {"r²SCAN": -6.9, "PBEsol": -5.1, "RPBE": -4.3, "optB86b-vdW": -4.3}, "400 °C": {"r²SCAN": 1.8, "PBEsol": 2.9, "RPBE": 3.3, "optB86b-vdW": 3.3}, "800 °C": {"r²SCAN": 5.9, "PBEsol": 6.5, "RPBE": 6.8, "optB86b-vdW": 6.8}}}, "the lowest form, in r²SCAN": {"form": "The guest is on a site of Sc, 0.1 Å from its centre. Empty or shared site: Al (2.9 Å from the guest). An atom of Sc (3.0 Å from the guest) stands on a site of Al.", "guest's nearest atoms' distances, Å": {"Al": [2.8, 2.84, 2.84, 2.86, 2.86, 2.86, 2.9, 2.9, 2.9, 2.91], "Sc": [2.97]}, "guest's Bader charge, e": 0.68, "guest's Bader volume, Å³": 18.1, "guest's moment, μB": 0.0, "relaxation volume, Å³": 9.0}, "the highest saddle, in r²SCAN": {"on a hop in which": "an atom of Al moves 2.8 Å", "that atom's nearest atoms' distances, Å": {"Al": [2.55, 2.55, 3.08], "Sc": [2.76, 2.76], "Hf": [2.88]}, "guest's nearest atoms' distances, Å": {"Al": [2.82, 2.88, 2.9, 2.9, 2.91, 2.92, 2.92, 2.93], "Sc": [2.97, 2.97, 3.0, 3.0]}, "guest's Bader charge, e": 0.36, "guest's Bader volume, Å³": 19.7, "guest's moment, μB": 0.0, "relaxation volume, Å³": 13.7, "atoms around the guest (x y z from it, Å)": "Al 2.08 0.00 1.91; Al -0.88 0.00 2.74; Al -2.00 0.00 -2.11; Al 0.04 2.22 1.88; Al 0.04 -2.22 1.88; Al 0.02 2.00 -2.13; Al 0.02 -2.00 -2.13; Al 2.02 0.00 -2.13; Sc -2.07 2.13 -0.12; Sc -2.07 -2.13 -0.12; Sc 2.13 -2.11 -0.13; Sc 2.13 2.11 -0.13"}, "path": {"about": "Energies here are r²SCAN's with the quicker settings, over form A, which is the lowest with the final ones. These hops can be repeated without end, and each round advances the guest by 2.36 Å along [1 -1 -1] on average.", "forms": {"A": {"energy, eV": 0.0, "form": "The guest is on a site of Sc, 0.1 Å from its centre. Empty or shared site: Al (2.9 Å from the guest). An atom of Sc (3.0 Å from the guest) stands on a site of Al."}, "B": {"energy, eV": 0.17, "form": "The guest is on a site of Al, 0.01 Å from its centre. Empty site: Al (4.1 Å from the guest)."}, "C": {"energy, eV": 0.45, "form": "The guest is on a site of Al, 0.32 Å from its centre. Empty site: Al (2.6 Å from the guest)."}, "D": {"energy, eV": 0.3, "form": "The guest is on a site of Al, 0.12 Å from its centre. Empty site: Al (4.0 Å from the guest)."}}, "hops": [{"from": "B", "to": "C", "in which": "an atom of Al moves 2.73 Å", "top, eV": 1.08}, {"from": "C", "to": "D", "in which": "an atom of Al moves 2.8 Å", "top, eV": 1.34}, {"from": "D", "to": "C", "in which": "an atom of Al moves 2.8 Å", "top, eV": 1.34}, {"from": "C", "to": "C", "in which": "the guest moves 2.27 Å", "top, eV": 0.89}, {"from": "C", "to": "B", "in which": "an atom of Al moves 2.73 Å", "top, eV": 1.08}]}, "notes_on_the_results": {"doubts": ["A host atom's hop limits the path, and atoms can take wrong sites well under its top. Cycles with two host atoms on wrong sites weren't tried, so the barrier is an upper bound.", "The host's atoms are arranged otherwise in the lowest pair than round the lone vacancy. The other methods take r²SCAN's choice for each, which may itself make their binding energies differ."]}, "run_times": ["r²SCAN relaxation of the perfect supercell, in our DFT code (108 atoms): 33 s on 16 vCPUs (AMD EPYC).", "r²SCAN single points at the full cutoff, on the fine mesh with a search for lower electronic states, and on the coarse mesh, in our DFT code, 10 runs (107 to 108 atoms): 407 to 1,791 s each on 16 vCPUs (AMD EPYC, Intel Xeon).", "single points in PBEsol, RPBE, optB86b-vdW, in our DFT code, 4 runs (107 to 108 atoms): 71 to 4,052 s each on 8 vCPUs (AMD EPYC, Intel Xeon).", "relaxations of a reference crystal or molecule in each functional, in our DFT code, 8 runs (1 to 4 atoms): 5 to 22 s each on 8 vCPUs (AMD EPYC, Intel Xeon).", "a search for forms and paths with the learned potential PET-OMat-S 1.0, which only proposes structures (107 atoms): 406 s on 8 vCPUs (AMD EPYC).", "a stretch of the search for the lowest path, which is many r²SCAN relaxations and elastic bands, in our DFT code, 2 runs (107 atoms): 4 to 2,782 s each on 16 vCPUs (Intel Xeon).", "a search for single sites' forms with the learned potential PET-OMat-S 1.0, which only proposes structures, 2 runs (107 to 108 atoms): 52 to 114 s each on 4 vCPUs (AMD EPYC, Intel Xeon).", "r²SCAN relaxations of one site, in our DFT code, 2 runs (107 to 108 atoms): 89 to 103 s each on 8 vCPUs (AMD EPYC, Intel Xeon)."]}